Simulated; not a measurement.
{"material": "amorphous Ge₅₀As₁₇Se₂₄S₉", "nominal_atomic_percent": {"As": 17.0, "Ge": 50.0, "S": 9.0, "Se": 24.0}, "how_its_cells_were_made": "A learned potential (a NEP) cooled 6 melts of about 100 atoms (starting temperature 1200 K) at 0.7 K/ps, under 0.3 GPa, and another, PET-MAD, annealed them. VASP, in r²SCAN+rVV10 without spin, then relaxed each glass's atoms and volume at 0 K. The melts were cooled under a load, which was chosen to bring six trial glasses near their measured densities. So fast a quench leaves more disorder than a real glass has, and the composition may really crystallise or unmix.", "cell": "Number 2 of 6. One cell's values scatter about the glass's.", "atoms_in_the_cell": {"As": 18, "Ge": 52, "S": 9, "Se": 25}, "structure": {"method": "A learned potential's quench, last relaxed in r²SCAN+rVV10 by our DFT code.", "cubic_cell_side_angstrom": 13.885, "positions_angstrom": {"As": [[12.5, 9.84, 7.08], [10.45, 12.81, 3.64], [11.48, 6.0, 12.5], [4.85, 6.72, 13.44], [3.17, 3.05, 12.27], [2.81, 1.17, 13.83], [3.29, 13.27, 10.07], [0.96, 6.1, 0.5], [0.62, 11.82, 4.03], [5.79, 8.29, 7.95], [5.04, 7.74, 1.82], [3.27, 9.49, 1.37], [11.0, 13.71, 5.86], [10.51, 10.41, 4.02], [5.51, 12.79, 9.17], [9.32, 3.83, 3.68], [0.64, 12.94, 11.1], [9.9, 3.74, 6.11]], "Ge": [[2.3, 11.71, 8.35], [0.81, 2.66, 9.15], [13.72, 8.18, 8.64], [12.83, 10.16, 4.68], [7.89, 6.88, 7.57], [2.82, 6.22, 7.2], [1.94, 8.63, 3.54], [12.76, 13.06, 2.87], [9.84, 10.24, 6.47], [10.41, 5.87, 2.69], [7.75, 2.23, 11.16], [12.61, 13.35, 9.6], [1.91, 9.02, 10.95], [2.83, 13.43, 6.57], [0.4, 3.39, 5.58], [0.04, 5.61, 12.21], [7.45, 10.88, 13.35], [6.53, 10.17, 4.05], [11.35, 4.57, 0.68], [1.85, 2.43, 2.4], [3.29, 6.42, 3.12], [6.2, 13.43, 5.29], [10.53, 13.27, 11.01], [0.62, 0.4, 13.14], [2.75, 1.24, 8.46], [6.75, 8.73, 10.21], [7.97, 6.72, 11.29], [6.24, 0.56, 7.55], [3.28, 9.48, 8.8], [9.92, 2.65, 13.51], [0.8, 4.67, 7.64], [6.83, 13.81, 10.95], [13.65, 11.87, 7.84], [3.56, 8.77, 12.85], [9.19, 1.41, 5.98], [3.08, 5.02, 13.88], [13.78, 4.08, 1.53], [3.77, 12.89, 12.93], [0.84, 3.38, 11.52], [12.04, 6.72, 4.51], [7.25, 7.49, 4.01], [0.48, 13.31, 5.97], [0.05, 10.62, 11.76], [10.98, 13.08, 13.42], [3.96, 12.71, 4.33], [6.19, 2.98, 7.93], [4.05, 11.97, 1.67], [7.59, 4.59, 6.55], [13.16, 12.8, 0.55], [10.61, 9.43, 12.94], [12.92, 1.31, 5.34], [8.42, 11.98, 11.19]], "S": [[13.41, 8.39, 3.32], [13.04, 1.39, 3.05], [1.82, 8.32, 7.24], [3.64, 4.29, 2.09], [13.24, 2.19, 12.76], [7.76, 3.25, 13.19], [9.86, 0.7, 0.78], [7.26, 3.87, 9.75], [8.59, 8.61, 12.74]], "Se": [[10.19, 1.95, 11.13], [9.5, 6.81, 9.32], [7.42, 11.48, 5.96], [4.63, 6.35, 8.81], [6.04, 13.73, 13.2], [5.3, 10.15, 11.69], [11.63, 10.26, 10.94], [9.2, 7.78, 5.75], [1.55, 6.64, 10.67], [3.92, 3.29, 8.61], [8.62, 7.26, 2.0], [0.14, 10.62, 0.28], [2.46, 2.5, 4.9], [8.57, 0.48, 8.11], [7.11, 4.73, 4.17], [10.03, 11.14, 0.62], [8.26, 10.45, 9.38], [4.18, 10.34, 4.86], [12.77, 6.05, 7.76], [12.13, 7.88, 13.85], [12.57, 1.68, 8.61], [0.02, 5.1, 3.9], [4.31, 6.12, 5.31], [6.43, 11.77, 2.11], [7.61, 1.09, 4.19]]}}, "density": {"method": "The volume that VASP's r²SCAN+rVV10 gave after the learned potential's quench.", "known_error": "It was about 4% under the measured density in 32 chalcogenide glasses and films.", "g_per_cm3": 4.58}, "thermal_conductivity": {"method": "Calculated by the harmonic theory of Allen and Feldman, in r²SCAN+rVV10 without spin, by our plane-wave PAW DFT code. That relaxed the cell's atoms again at its volume, to 0.003 eV/Å, and found its force constants by perturbation theory, at 300 eV and Γ. They were interpolated to 4×4×4 wavevectors. The long-ranged forces of the Born charges are left out in this cell, and the levels there are smeared by 0.05 eV. A mode's diffusivity sums its couplings to the others by the heat flux, and we gave that sum's delta function a Gaussian's standard deviation of 0.47 meV, which is four spacings of the lower half of the modes. The modes have Bose–Einstein statistics, and the structure is frozen at every temperature. Anharmonicity, the long free paths of sound waves, any electrons' heat and a film's interfaces are left out.", "known_error": "It usually reads low, and it failed its check on changes. For about 35 chalcogenide glasses and films at room temperature, it gave a median of about 0.75 of the measured value, and 0.6 to 1.15 for eight in ten. Most bulk selenides read about 0.7, as did Ge₂Sb₂Te₅, the best-measured film, while one laboratory's films and two Te-rich glasses mostly read high. It followed the changes among bulk Ge–Ga–Se glasses, but among like tellurides it did worse than assuming none. Other temperatures are unchecked, and many such glasses soften or crystallise below 600 K.", "at_300_k_w_per_m_k": 0.223, "along_x_y_and_z_at_300_k_w_per_m_k": [0.205, 0.252, 0.21], "by_temperature_w_per_m_k": {"100 K": 0.194, "150 K": 0.21, "200 K": 0.217, "250 K": 0.221, "300 K": 0.223, "400 K": 0.225, "500 K": 0.225, "600 K": 0.226}, "notes_on_the_results": {"cautions": ["Its response to a field was very uneven, or off by over 10% by the program's estimate, so it was run again without the field."]}}, "run_times": ["r²SCAN+rVV10 relaxation, perturbation theory with a field and Allen–Feldman sums in our DFT code (104 atoms): 936 s on 16 vCPUs (AMD EPYC).", "r²SCAN+rVV10 relaxation, perturbation theory and Allen–Feldman sums in our DFT code (104 atoms): 889 s on 16 vCPUs (AMD EPYC)."]}